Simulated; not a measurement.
{"material": "amorphous Cu₃₈N₃₂Zr₃₀", "family": "amorphous metals", "design": {"base": "Zr", "second": "Cu", "second_percent": 38, "third": "N", "third_percent": 32, "fourth": null, "fourth_percent": 0}, "nominal_atomic_percent": {"Cu": 38.0, "N": 32.0, "Zr": 30.0}, "method": "One cell of this glass, which learned potentials quenched from the melt and DFT then relaxed. One cell's values scatter about the glass's. Where there is nitrogen, springs keep its atoms from pairing while a cell is hot, so a real melt might lose that nitrogen as gas. So fast a quench leaves more disorder than a real glass has, and the composition may really crystallise or unmix. VASP then calculated the cells in r²SCAN at one k-point, without spin. A cell counts as relaxed if no force is over 0.15 eV/Å. For the moduli, our DFT code relaxed the atoms of this cell further, to a tolerance of 0.01 eV/Å, in r²SCAN at one k-point, at VASP's volume and with spin treated as in VASP. No atom moved by more than 0.07 Å. Our DFT code then relaxed the atoms again under each of six strains, at ±1%. A cell gives no moduli if an atom then moves by over 0.15 Å. One k-point is coarse for a metal, so a finer mesh could move the moduli either way. The moduli are Voigt's averages, an upper bound. Neighbours are counted within the mean of their solid-angle shells (but within 0.4 Å of the sum of their covalent radii for a pair with N), and their means are over the atoms. The mean bond length averages each kind of bond's median. The formation energy is from the elements' crystals and molecules, whose runs had their own cutoff and k-meshes, with no correction.", "check_against_measurements": {"summary": "Against measurements on amorphous metals, this method's mean error, and its root-mean-square error in a change, were: density 3% high and 9% (31 cases); Young's modulus 9% low and 17% (58 cases, and 2 with no value). Over amorphous materials of all sorts, they were 1% high and 2% for 50 bond lengths, and 1% high and 13% for 53 coordination numbers. No formation energy or thermal conductivity was compared. Magnetisations were compared almost only for alloys rich in Fe, Co and Ni. The spins start parallel, so a dilute alloy can keep a moment here and really be no ferromagnet, as Co₄₅Y₅₅ did, with 0.12 T. Moduli for which DFT relaxed the atoms under strain, as here, weren't compared with measurements. In those that were, a learned potential proposed how the atoms shift, which relaxes them less fully, and so gives stiffer values. So this record's method is probably further below measured moduli, on average, than that comparison shows.", "properties": {"density": {"bar": "missed, with an error in a change of 9%, against a bar of 5.5% and 80% for predicting no change", "least_change_taken_as_resolved": "10%"}, "Young's modulus": {"bar": "unchecked", "least_change_taken_as_resolved": "22%"}}}, "caution": "Some of these results are doubtful; see the notes after them.", "atoms_in_the_cell": {"Cu": 38, "N": 32, "Zr": 30}, "density_g_per_cm3": 7.023, "youngs_modulus_gpa": 133.934, "mean_coordination": 9.3, "mean_bond_length_angstrom": 2.595, "formation_energy_ev_per_atom": -0.889, "bulk_modulus_gpa": 134.777, "shear_modulus_gpa": 50.186, "failures": [], "structure_from_the_learned_potential": {"cubic_cell_side_angstrom": 11.0, "positions_angstrom": {"Cu": [[7.194, 2.09, 1.662], [5.763, 2.453, 9.226], [3.836, 8.263, 3.661], [6.385, 4.978, 4.639], [5.306, 0.695, 2.64], [4.083, 8.376, 10.487], [4.55, 8.622, 7.887], [3.061, 6.102, 10.897], [4.826, 2.101, 0.729], [7.873, 3.862, 3.116], [3.829, 1.189, 9.794], [7.346, 4.596, 9.234], [4.179, 6.462, 8.656], [7.735, 7.139, 5.717], [3.703, 10.609, 0.682], [4.638, 7.047, 1.526], [5.911, 6.242, 10.531], [1.653, 9.466, 10.891], [3.806, 4.61, 1.555], [5.389, 6.935, 5.863], [7.013, 7.869, 1.016], [6.383, 3.943, 0.391], [1.627, 0.892, 10.757], [5.164, 10.993, 7.953], [6.682, 6.575, 7.996], [5.433, 3.437, 2.78], [6.361, 8.509, 9.597], [5.274, 9.343, 1.92], [3.103, 10.132, 9.113], [6.346, 7.657, 3.437], [2.489, 4.707, 8.679], [4.403, 5.884, 3.681], [4.566, 4.33, 9.855], [6.822, 8.812, 7.224], [2.792, 3.082, 10.867], [1.912, 6.611, 3.35], [6.447, 5.63, 2.191], [2.55, 8.26, 1.668]], "N": [[1.761, 0.089, 4.011], [4.309, 0.352, 6.139], [0.892, 2.963, 3.178], [9.637, 8.973, 1.784], [8.416, 0.76, 0.897], [4.014, 8.632, 5.57], [10.001, 0.702, 9.211], [0.021, 8.748, 9.914], [9.357, 6.367, 10.59], [1.294, 5.739, 5.115], [3.939, 2.297, 3.53], [10.462, 5.87, 2.295], [10.189, 3.523, 0.366], [0.435, 0.411, 1.298], [9.683, 0.454, 3.74], [6.628, 0.618, 4.25], [1.559, 8.481, 6.978], [1.146, 5.877, 10.644], [10.647, 6.425, 8.09], [9.043, 3.648, 8.508], [9.758, 9.106, 7.324], [6.794, 3.405, 5.97], [9.316, 6.101, 5.189], [10.598, 8.634, 4.47], [1.128, 0.802, 6.814], [9.97, 3.232, 5.724], [1.088, 3.387, 8.353], [3.677, 3.329, 6.223], [9.081, 0.769, 6.461], [8.08, 9.499, 9.971], [7.713, 8.905, 4.254], [7.076, 1.126, 9.223]], "Zr": [[2.713, 3.963, 4.405], [2.63, 2.108, 7.618], [9.855, 10.313, 0.029], [9.201, 9.885, 5.421], [8.653, 2.287, 10.179], [10.926, 7.365, 0.697], [1.514, 7.396, 8.989], [8.234, 1.969, 4.949], [10.089, 1.904, 1.981], [9.079, 7.73, 8.987], [0.408, 10.142, 8.176], [5.126, 1.981, 5.206], [5.218, 4.419, 7.136], [2.35, 1.461, 2.438], [10.847, 7.299, 6.17], [8.524, 4.609, 6.625], [8.229, 10.822, 8.188], [8.792, 5.063, 1.02], [0.454, 9.823, 2.881], [0.924, 4.467, 1.356], [6.561, 10.926, 10.864], [0.294, 1.493, 4.85], [7.934, 10.488, 2.733], [2.833, 6.959, 6.083], [10.446, 2.188, 7.63], [5.74, 9.858, 5.161], [10.605, 4.664, 4.224], [2.572, 10.229, 5.83], [10.7, 4.799, 9.42], [9.198, 7.46, 3.334]]}}, "structure_relaxed_by_dft": {"cubic_cell_side_angstrom": 10.981, "positions_angstrom": {"Cu": [[7.115, 2.064, 1.659], [5.824, 2.508, 9.373], [3.837, 8.224, 3.669], [6.535, 5.043, 4.61], [5.197, 0.719, 2.674], [4.153, 8.417, 10.48], [4.58, 8.647, 7.882], [3.06, 6.204, 10.88], [4.786, 2.116, 0.73], [7.857, 3.812, 3.057], [3.785, 1.316, 9.685], [7.316, 4.577, 9.236], [4.147, 6.482, 8.643], [7.7, 7.12, 5.624], [3.731, 10.68, 0.577], [4.609, 7.034, 1.583], [5.869, 6.238, 10.537], [1.635, 9.482, 10.872], [3.767, 4.673, 1.558], [5.376, 6.945, 5.902], [6.913, 7.941, 1.007], [6.331, 3.969, 0.45], [1.609, 0.904, 10.691], [5.233, 0.118, 8.014], [6.697, 6.544, 7.987], [5.38, 3.486, 2.787], [6.402, 8.435, 9.537], [5.174, 9.37, 1.931], [3.119, 10.155, 9.105], [6.305, 7.677, 3.413], [2.478, 4.681, 8.704], [4.468, 5.825, 3.749], [4.53, 4.342, 9.878], [6.887, 8.741, 7.196], [2.739, 3.083, 10.864], [2.159, 6.403, 3.146], [6.472, 5.658, 2.181], [2.57, 8.33, 1.656]], "N": [[1.812, 0.054, 3.992], [4.361, 0.335, 6.191], [0.879, 2.965, 3.148], [9.633, 8.916, 1.782], [8.356, 0.752, 0.897], [4.034, 8.6, 5.572], [9.953, 0.692, 9.204], [0.022, 8.723, 9.909], [9.353, 6.336, 10.585], [1.34, 5.702, 5.062], [3.965, 2.25, 3.533], [10.426, 5.86, 2.295], [10.147, 3.499, 0.361], [0.425, 0.42, 1.264], [9.712, 0.461, 3.748], [6.613, 0.631, 4.205], [1.529, 8.465, 6.954], [1.157, 5.829, 10.618], [10.642, 6.407, 8.088], [9.001, 3.638, 8.514], [9.701, 9.075, 7.292], [6.805, 3.411, 5.936], [9.321, 6.102, 5.205], [10.552, 8.63, 4.463], [1.081, 0.757, 6.793], [9.956, 3.217, 5.687], [1.042, 3.387, 8.297], [3.744, 3.356, 6.204], [8.936, 0.782, 6.483], [8.041, 9.451, 10.024], [7.674, 8.858, 4.257], [6.957, 1.043, 9.156]], "Zr": [[2.717, 3.864, 4.393], [2.561, 2.158, 7.499], [9.833, 10.28, 0.042], [9.139, 9.911, 5.412], [8.62, 2.204, 10.154], [10.931, 7.332, 0.722], [1.49, 7.386, 8.961], [8.258, 1.973, 4.931], [10.051, 1.868, 1.984], [9.132, 7.708, 9.04], [0.375, 10.122, 8.159], [5.16, 1.961, 5.232], [5.221, 4.472, 7.067], [2.346, 1.42, 2.375], [10.76, 7.344, 6.192], [8.542, 4.601, 6.643], [8.206, 10.75, 8.197], [8.794, 5.019, 1.024], [0.355, 9.879, 2.913], [0.95, 4.403, 1.329], [6.538, 10.833, 10.878], [0.422, 1.527, 4.814], [7.896, 10.457, 2.724], [2.79, 6.938, 6.063], [10.393, 2.162, 7.587], [5.737, 9.844, 5.183], [10.62, 4.677, 4.209], [2.581, 10.198, 5.856], [10.702, 4.741, 9.39], [9.171, 7.442, 3.331]]}}, "notes_on_the_results": {"known_limit": "A later test found that the cells of amorphous Cu₃₈N₃₂Zr₃₀ have partly unmixed. On average, Cu is 66% of the atoms in a cell's richer half and 9% in the other, where a random mix would give about 46% and 30%. The means over the cells may therefore depend on their size, and needn't be a uniform film's."}, "run_times": ["tight r²SCAN relaxation in our DFT code, 6 runs (100 atoms): 24 to 117 s each on 16 vCPUs (AMD EPYC, Intel Xeon).", "r²SCAN relaxations in our DFT code at a strain of each sign, 16 runs (100 atoms): 50 to 132 s each on 16 vCPUs (AMD EPYC, Intel Xeon)."]}